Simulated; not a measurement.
{"formula": "K3Ag2PdF9", "space_group": "P-3m1", "property": "spin–orbit splittings at the band edges", "method": {"name": "r²SCAN with spin–orbit coupling", "program": "dft", "known_error": "In our tests on 11 semiconductors with no atom heavier than tellurium, r²SCAN's split-off energies were typically 5% under the measured ones (in Carrier and Wei, arXiv:cond-mat/0403409), while its gaps are usually too narrow, and its spin splittings have had only one test against measurement (Sakano et al., arXiv:1205.3005)."}, "notes": ["The bands, and so the gap, were made self-consistent with spin–orbit coupling, with no atom moved.", "The crystal has an inversion, which with time reversal keeps every level twofold, so no band's spins are split.", "The remaining notes are on the crystal's structure and ground state.", "r²SCAN puts Cu's and Ag's filled d levels too high, so such a compound's gap is typically 1 to 2 eV too narrow, and can close."], "structure": {"cell": {"a": 6.114, "c": 7.482}, "sites": [["K", "1a", 0, 0, 0], ["K", "2d", "1/3", "2/3", 0.2846], ["Ag", "2d", "1/3", "2/3", 0.8177], ["Pd", "1b", 0, 0, 0.5], ["F", "3e", 0.5, 0, 0], ["F", "6i", 0.1538, 0.8462, 0.6552]], "relaxed_in": "r²SCAN", "starting_structure": "a calculated one from the Alexandria database"}, "values": {"r²SCAN_gap_without_the_coupling_eV": 0.11, "r²SCAN_gap_with_the_coupling_eV": 0.1, "valence_top_at": "Γ", "conduction_bottom_at": "L", "valence_spin_splitting_meV": 0, "valence_spin_splitting_coefficient_α_eV_Å": 0, "conduction_spin_splitting_meV": 0, "conduction_spin_splitting_coefficient_α_eV_Å": 0}, "ground_state": {"method": "r²SCAN", "program": "dft", "energy_above_hull_meV_per_atom": 18, "magnetic_order": "none"}, "notes_on_the_results": {"notes": ["Without the coupling, neither edge is a threefold level that lies clear of the other bands, so no split-off energy is given."]}, "run_times": {"this_property": ["r²SCAN+SOC single point with band energies (15 atoms, 100 k-points, with a search for the band edges over many further k-points): 20 s on 16 vCPUs (Intel Xeon)."]}}